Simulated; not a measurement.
{"formula": "La9In2Sn", "space_group": "P4/mmm", "property": "Bader charges", "method": {"name": "r²SCAN, with Bader's analysis of the density", "program": "our DFT code", "known_error": "In our tests on over 100 crystals, our DFT code's and VASP's mean charges of an element differed by 0.01 e in the median, and by about 0.3 e at most, in perchlorates, where our DFT code's match a calculation with all the electrons."}, "notes": ["A Bader charge is not an oxidation state: in a salt it's usually smaller, and in an alloy it also counts how the atoms share the space.", "Our own script averages the atoms' charges, and gives any maximum of the density on a bond between two like atoms of a non-metal or metalloid to those atoms.", "Electrons between the atoms, as in an electride, count as an atom's unless the density has a maximum there.", "The values leave out spin–orbit coupling."], "caution": "The crystal's structure or ground state is in some doubt; see the notes after the results.", "values": {"mean_charges_e": {"La": 0.6, "In": -1.76, "Sn": -1.85}, "mean_basin_volumes_Å3": {"La": 29.7, "In": 41.2, "Sn": 41.8}}, "structure": {"cell": {"a": 5.071, "c": 15.211}, "sites": [["La", "1a", 0, 0, 0], ["La", "2e", 0, 0.5, 0.5], ["La", "2g", 0, 0, 0.3339], ["La", "4i", 0, 0.5, 0.1647], ["In", "2h", 0.5, 0.5, 0.3329], ["Sn", "1c", 0.5, 0.5, 0]], "relaxed_in": "r²SCAN", "starting_structure": "a calculated one from the Alexandria database"}, "ground_state": {"method": "r²SCAN", "program": "our DFT code", "energy_above_hull_meV_per_atom": 2, "magnetic_order": "ferromagnetic", "kind_of_order_is_decided_in_this_method": false}, "notes_on_the_results": {"notes": ["The remaining notes are on the crystal's structure and ground state.", "The magnetic order is undecided, since the lowest states are too close to rank with confidence. DFT often gives a metal weak moments that the real one lacks, so this one's may not be real."]}, "run_times": {"this_property": ["Our DFT code, r²SCAN single point with Bader charges (12 atoms, 256 k-points, spin-polarised): 60 s on 16 vCPUs (AMD EPYC)."]}}